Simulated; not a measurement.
{"formula": "Th2N3H", "space_group": "P3m1", "property": "Bader charges", "method": {"name": "r²SCAN, with Bader's analysis of the density", "program": "our DFT code", "known_error": "In our tests on over 100 crystals, our DFT code's and VASP's mean charges of an element differed by 0.01 e in the median, and by about 0.3 e at most, in perchlorates, where our DFT code's match a calculation with all the electrons."}, "notes": ["Sites are numbered by element in the order of the structure's list, and are given only where an element's atoms differ by 0.05 e or more.", "A Bader charge is not an oxidation state: in a salt it's usually smaller, and in an alloy it also counts how the atoms share the space.", "Our own script averages the atoms' charges, and gives any maximum of the density on a bond between two like atoms of a non-metal or metalloid to those atoms.", "The values leave out spin–orbit coupling.", "The remaining notes are on the crystal's structure and ground state.", "The gap in r²SCAN is typically 20 to 30% too narrow, by our tests."], "values": {"mean_charges_e": {"Th": 2.44, "N": -1.68, "H": 0.16}, "charges_of_unlike_sites_e": {"Th1": 2.38, "Th2": 2.49, "N1": -1.75, "N2": -1.75, "N3": -1.54}, "mean_basin_volumes_Å3": {"Th": 19.1, "N": 15.0, "H": 2.8}}, "structure": {"cell": {"a": 4.016, "c": 6.156}, "sites": [["Th", "1a", 0, 0, 0], ["Th", "1b", "1/3", "2/3", 0.4784], ["N", "1a", 0, 0, 0.3745], ["N", "1b", "1/3", "2/3", 0.0798], ["N", "1c", "2/3", "1/3", 0.7132], ["H", "1c", "2/3", "1/3", 0.8796]], "relaxed_in": "r²SCAN", "starting_structure": "a calculated one from the Materials Project"}, "ground_state": {"method": "r²SCAN", "program": "our DFT code", "energy_above_hull_meV_per_atom": 24, "magnetic_order": "none"}, "run_times": {"this_property": ["Our DFT code, r²SCAN single point with Bader charges (6 atoms, 450 k-points): 17 s on 4 vCPUs (Intel Xeon)."]}}